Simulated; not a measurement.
{"formula": "RbPbPS4", "space_group": "Pnma", "property": "refractive index and optical absorption", "method": {"name": "r²SCAN+rVV10 by independent particles, moved to HSE06's gap, without excitons, local fields, phonons or spin–orbit coupling", "program": "dft", "known_error": "In our tests on 54 crystals with direct gaps over 1.2 eV, it missed the refractive index measured below the gap by 3% on average, while Abbe numbers were about a quarter too high, and absorption near the edge was often only half the measured."}, "notes": ["Local fields, which are strong in a molecule or a molecular ion, would lower the index most along its bonds, and can halve the birefringence. If p, d or f levels of Pb form a band edge, spin–orbit coupling mixes them, which can brighten a weak or forbidden transition, though not one that parity forbids, and can shrink the spread between polarisations.", "The onsets share the error of HSE06's gap. In our tests on 56 compounds of Tl, Pb or Bi, HSE06 without spin–orbit coupling missed the measured gap by 0.5 eV on average, and was usually too wide.", "Coordinates of k are in the reciprocal axes of the conventional cell.", "The remaining notes are on the crystal's structure and ground state.", "A measured crystal that otherwise matches it is reported with a distortion to a lower symmetry, which the calculated one lacks.", "The gap in r²SCAN+rVV10 is typically 20 to 30% too narrow, by our tests.", "With spin–orbit coupling a gap in r²SCAN+rVV10 is usually too narrow, so it needn't be nearer the real one than the gap without."], "caution": "Some of these results are doubtful; see the notes after them.", "values": {"refractive_index_at_long_wavelengths": 2.31, "electronic_permittivity": 5.35, "refractive_index_at_589_nm": 2.43, "refractive_index_at_589_nm_by_polarisation": {"along a": 2.38, "along b": 2.42, "along c": 2.5}, "birefringence_at_long_wavelengths": 0.089, "birefringence_at_589_nm": 0.126, "abbe_number": 14, "onset_of_direct_absorption_at_1_per_μm_eV": 3.43, "onset_above_band_gap_eV": 0.19, "onset_of_direct_absorption_at_10_per_μm_eV": 3.85, "direct_absorption_at_589_nm_per_μm": 0, "efficiency_of_an_ideal_solar_cell_0.5_μm_thick_by_direct_absorption_percent": 1.5}, "structure": {"cell": {"a": 17.125, "b": 6.675, "c": 6.47}, "sites": [["Rb", "4c", 0.2092, 0.25, 0.0036], ["Pb", "4c", 0.4799, 0.25, 0.7859], ["P", "4c", 0.4038, 0.25, 0.2797], ["S", "4c", 0.0211, 0.25, 0.1503], ["S", "4c", 0.3358, 0.25, 0.5377], ["S", "8d", 0.1195, 0.5037, 0.6021]], "relaxed_in": "r²SCAN+rVV10", "starting_structure": "a calculated one from the Materials Project"}, "ground_state": {"method": "r²SCAN+rVV10", "program": "dft", "energy_above_hull_meV_per_atom": 0, "magnetic_order": "none"}, "notes_on_the_results": {"notes": ["Every transition is moved up by 0.59 eV, which makes the least direct gap 3.31 eV, as in HSE06. The band gap in HSE06 is 3.24 eV, and without phonons nothing is absorbed between the two.", "The transition across r²SCAN+rVV10's least direct gap, at the zone-boundary point k = (0, 0, 0.5), is weak: its Kane energy 2|p|²/m is 0.03 eV, as a mean over polarisations (0.00 along a, 0.08 along b and 0.00 along c). Several states lie at each end, and the Kane energy is summed over those at one end. The first transition at that point whose mean Kane energy is 1 eV or more lies 0.28 eV higher.", "Some polarisation reaches 1 per μm at 3.39 eV, and at 3.80 eV all of them do, a spread of 0.40 eV. By axis, it is first reached at 3.80 eV along a, 3.45 eV along b and 3.39 eV along c.", "Up to 10 eV, the mean ε₂, smoothed by 0.1 eV, has peaks of 8.7 at 5.6 eV and 5.9 at 8.2 eV.", "Spin–orbit coupling, which is left out, narrows the least direct gap by 0.21 eV, and may move the onsets by as much."]}, "run_times": {"this_property": ["HSE06 single point with band energies (28 atoms, 18 k-points, bands at 7 k-points): 36 s on 32 vCPUs (AMD EPYC).", "r²SCAN+rVV10 single point with independent-particle optics (28 atoms, 36 k-points, 18-point k-mesh for the optics, 237 bands, k·p interpolation between the k-points): 49 s on 16 vCPUs (AMD EPYC).", "r²SCAN+rVV10 single point with independent-particle optics (28 atoms, 36 k-points, 1 k-point for the optics, 58 empty bands): 25 s on 16 vCPUs (AMD EPYC).", "Together these used 39 vCPU-minutes."]}}